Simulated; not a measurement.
{"formula": "SrTmInBr6", "space_group": "P-31c", "property": "band gap", "method": {"name": "HSE06, without phonons or spin–orbit coupling", "program": "our DFT code", "known_error": "In our tests on six semiconductors with 4f electrons in the core, HSE06's gap was narrower than the measured one, mostly an edge of absorption, by 0.35 eV on average and by up to 0.6."}, "notes": ["Real 4f levels can lie within the gap, and absorb light below it.", "The gap with spin–orbit coupling isn't calculated, since our PAW files with 4f electrons in the core are only scalar-relativistic.", "Spin–orbit coupling, which is left out, may narrow this gap.", "The remaining notes are on the crystal's structure and ground state.", "Tm is calculated as trivalent, with its 4f electrons held in the core, so their moment and levels are left out. Its PAW file is pslibrary's, regenerated with an added f projector that was set by agreement with VASP.", "Tm's empty 4f level may really lie below the conduction band, and narrow the gap."], "values": {"band_gap_eV": 3.92, "gap_type": "indirect", "valence_top_at": "Γ", "conduction_bottom_at": "M", "least_direct_gap_eV": 4.07, "least_direct_gap_at": "Γ", "band_gap_with_spin_orbit_eV": null}, "structure": {"cell": {"a": 7.552, "c": 13.246}, "sites": [["Sr", "2c", "1/3", "2/3", 0.25], ["Tm", "2d", "2/3", "1/3", 0.25], ["In", "2b", 0, 0, 0], ["Br", "12i", 0.0281, 0.3799, 0.6287]], "relaxed_in": "r²SCAN+rVV10", "starting_structure": "a calculated one from the Alexandria database"}, "ground_state": {"method": "r²SCAN+rVV10", "program": "our DFT code", "energy_above_hull_meV_per_atom": 40, "band_gap_eV": 3.37, "magnetic_order_without_4f_moments": "none"}, "run_times": {"this_property": ["Our DFT code, HSE06 single point with band energies (18 atoms, 12 k-points, bands at 4 k-points): 5.0 min on 16 vCPUs (Intel Xeon)."]}}